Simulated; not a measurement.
{"formula": "BiCrSe2", "space_group": "P2_1/m", "property": "altermagnetism and spin splitting", "method": {"name": "r²SCAN+rVV10", "program": "dft", "known_error": "Its classing of a given order agreed with a second analysis for all 137 antiferromagnets in our tests, so it is as sure as the calculated order and structure."}, "notes": ["These values belong to the calculated collinear order, which may well not be the real one, and another order would have others.", "In the calculated order, spins are opposed in all of the Cr–Cr pairs at 3.56 Å and in none at 3.63 Å. The real crystal's pattern can be another.", "The values leave out spin–orbit coupling.", "The remaining notes are on the crystal's structure and ground state.", "Without a U, r²SCAN+rVV10 can turn an insulating sulfide or selenide with moments into a metal, as r²SCAN did GaV₄S₈ in our tests, though most such metals had no gap in HSE06 either.", "r²SCAN+rVV10 can give a metal moments that are too large, or that the real one lacks, and can choose the wrong order."], "caution": "The crystal's structure or ground state is in some doubt; see the notes after the results.", "values": {"is_altermagnet": false, "largest_spin_moment_within_a_sphere_μB": 2.81}, "structure": {"cell": {"a": 6.226, "b": 3.633, "c": 8.827, "beta": 103.57}, "sites": [["Bi", "2e", 0.2477, 0.25, 0.0028], ["Cr", "2e", 0.7536, 0.25, 0.4983], ["Se", "2e", 0.1396, 0.25, 0.6652], ["Se", "2e", 0.3616, 0.25, 0.3417]], "relaxed_in": "r²SCAN+rVV10", "starting_structure": "a calculated one from the Alexandria database"}, "ground_state": {"method": "r²SCAN+rVV10", "program": "dft", "energy_above_hull_meV_per_atom": 17, "magnetic_order": "antiferromagnetic", "kind_of_order_is_decided_in_this_method": false}, "notes_on_the_results": {"notes": ["It isn't an altermagnet, since a translation takes one spin's atoms to the other's, which makes the two spins' bands the same at every k-point. None of the orders that were searched is one.", "The remaining notes are on the crystal's structure and ground state.", "The crystal's relaxation began in space group P3m1 with 4 atoms in the primitive cell, and didn't keep that symmetry.", "The magnetic order is undecided, since the lowest states are too close to rank with confidence.", "The pattern of the opposed spins is in doubt, since the order that was lowest in rougher runs seems to lack a change of structure by which the ground state gained.", "Spin–orbit coupling takes the ground state's density of states at the Fermi level from 0.15 to 0.19 per eV per atom."]}}